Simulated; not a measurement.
{"formula": "KTlO2", "space_group": "R-3m", "property": "point defect", "of": {"defect": "K on Tl's site"}, "method": {"name": "r²SCAN supercell at one k-point, searched from several starting structures in PBEsol, corrected for its size, and set against HSE06's band edges", "program": "VASP 6.6.1, with our DFT code for the band edges and the permittivity, and pydefect 0.10.1 for the correction", "known_error": "This sort of defect wasn't checked systematically, but donors' levels deeper than 0.1 eV were 0.4 eV from measured ones on average, and anion vacancies' 0.6 eV, and localised holes were up to 0.8 eV too deep; formation energies were 0.5 eV off for Schottky and Frenkel pairs, nearly all in halides, and a like calculation of neutral oxygen vacancies was 0.8 eV off."}, "notes": ["Charges from 0 to −2 were calculated, in a supercell of 64 atoms whose images lie 10.0 Å apart. There, at one mean-value k-point, away from Γ, VASP relaxed ten defect structures with PBEsol, and then, with r²SCAN, the best at each charge that the defect held. A relaxation stops, often at its first step in the second functional, once it is predicted to gain under 4 meV more in the first or 8 meV in the second, and that gain is counted. One that runs out of steps may have up to 50 meV left. The size correction (after Kumagai and Oba) uses a static permittivity of 7.9 to 15.1 by axis.", "O₂ is taken as no richer than at 1000 K and 1 bar, and all else is at 0 K.", "Only the nearest neighbours are listed, so longer bonds may be left out.", "The remaining notes are on the crystal's structure and ground state.", "The gap in r²SCAN is typically 20 to 30% too narrow, by our tests."], "caution": "Some of these results are doubtful; see the notes after them.", "values": {"host_band_gap_eV": 2.08, "stable_charges": [0, -1, -2], "further_charges_may_be_stable": true, "transition_levels": [{"charges": "0/-1", "above_valence_band_eV": null, "below_conduction_band_eV": null}, {"charges": "-1/-2", "above_valence_band_eV": 1.2, "below_conduction_band_eV": 0.88, "kind": "hole localised at the defect"}], "formation_energy_with_fermi_level_at_valence_band_top_eV": {"0": null, "-1": 3.97, "-2": 5.17}, "formation_energy_with_fermi_level_in_mid_gap_eV": 2.93, "growth_for_these_energies": {"favours_the_defect": "most", "chemical_potentials_from_elements_at_0_K_eV": {"K": -1.43, "Tl": -1.09}, "in_equilibrium_with": ["O₂ gas at 1000 K and 1 bar", "solid K₃TlO₃ (structure by analogy)"]}, "opposite_growth": {"chemical_potentials_from_elements_at_0_K_eV": {"K": -2.08, "Tl": -0.45}, "in_equilibrium_with": ["O₂ gas at 1000 K and 1 bar", "solid Tl₄O₃ from the Materials Project"], "adds_to_formation_energy_eV": 1.29}, "unpaired_electrons": {"-1": 1, "-2": 0}, "capture_of_a_carrier": {"charge_before": -1, "captures": "electron", "zero_phonon_line_eV": 0.88, "relaxation_energy_eV": 0.74, "mean_phonon_energy_meV": 37, "huang_rhys_factor": 19.8, "classical_barrier_to_nonradiative_capture_eV": 0.01, "emission_peak_if_radiative_eV": null, "emission_width_at_300_K_eV": null}}, "structure": {"cell": {"a": 3.449, "c": 18.302}, "sites": [["K", "3a", 0, 0, 0], ["Tl", "3b", 0, 0, 0.5], ["O", "6c", 0, 0, 0.232]], "relaxed_in": "r²SCAN", "starting_structure": "a calculated one from the Materials Project"}, "ground_state": {"method": "r²SCAN", "program": "our DFT code", "energy_above_hull_meV_per_atom": 0, "magnetic_order": "none"}, "notes_on_the_results": {"notes": ["Aligned by the mean electrostatic potential, HSE06's valence-band top lies 0.64 eV below r²SCAN's, and its conduction-band bottom 0.15 eV above r²SCAN's, whose gap is 1.29 eV with the supercell's settings. These values leave out spin–orbit coupling, which narrows the ground state's gap by 0.05 eV. Unless it is said below, a deep level stays put while those edges move, so its depth changes by that edge's shift.", "The level (0/−1) isn't given: a further hole may well be held like the one before it, but this method can't show how deeply. At the level (−1/−2) the hole is localised on a single O (one with 4 K and 2 Tl neighbours). Its energy is taken from the orbital that it empties, in the distorted cell with that orbital filled, since r²SCAN would spread it out, and moves with the valence-band top from r²SCAN to HSE06. It isn't known whether the defect can turn positive.", "At a charge of −2, it has 6 O at 2.57 Å, where Tl had 6 O at 2.32 Å. At a charge of −1 the defect has the localised hole. 70% of its orbital is on one O, with 16% in all on two K and 8% on another O, up to 5.0 Å away. The first O's 2 bonds to Tl, of 2.26 Å, lengthen by 0.16 Å, and its 4 bonds to K, of 2.50 to 2.72 Å, change by between −0.03 and +0.01 Å.", "At a charge of −1 the defect can capture an electron from the conduction-band bottom, which frees 0.88 eV. The atoms then move, by 2.8 amu^½ Å in mass-weighted distance, and give 0.74 eV to phonons, so the emission peaks at 0.14 eV. Of that relaxation, 0.31 eV is the correction for the cell's size, mostly for the ions' polarisation beyond it. The motion and its forces are only those within the cell. By the forces that set off that motion, the phonons' mean energy is 37 meV, and so the Huang–Rhys factor is 20. That makes the band 0.39 eV wide at half its height in the cold, and 0.50 eV at 300 K. The two states' parabolas cross 0.01 eV up, which is the classical barrier to capture without light. Any error in HSE06's gap passes into these energies. Stiff modes rule the phonons' mean energy, so the Huang–Rhys factor is a lower bound. By these energies so much of what the capture frees goes to phonons that it would hardly give light, so its peak and width are only for information. In our tests in GaN, this method's emission peaks were 0.15 to 0.9 eV too low.", "These further numbers aren't settled. States at a charge of 0 and −1 aren't counted, since some of the charge is in a band. If they are counted, then by r²SCAN's own states, at 0, −1 and −2, without the trapped one, (0/−1) lies 0.23 eV above the valence-band top, and (−1/−2) lies 0.44 eV above the valence-band top. A carrier in a wide orbital is counted from its band edge there, and moves with it from r²SCAN to HSE06. The energy of so spread a hole depends on the cell. At its one k-point, the perfect crystal's highest filled level lies 0.07 eV below the valence-band top.", "By this method a hole also traps itself in the perfect crystal, by perhaps 0.26 eV, so no more than the rest of its depth binds it to the defect.", "These numbers aren't settled, and are only for information. With the Fermi level at the valence-band top, the formation energy came out at 3.81 eV or less at a charge of 0. A bound isn't a run's energy, but that of the next charge with a weakly bound carrier added."]}, "run_times": {"this_property": ["Our DFT code, r²SCAN single point (4 atoms, 196 k-points): 5 s on 4 vCPUs (AMD EPYC).", "Our DFT code, HSE06 single point (4 atoms, 256 k-points): 10 s on 16 vCPUs (AMD EPYC).", "Our DFT code, r²SCAN single point with band energies (4 atoms, 432 k-points, bands at 4 k-points): 5 s on 4 vCPUs (AMD EPYC).", "Our DFT code, r²SCAN DFPT Γ-point phonons, permittivity and Born charges with their ground state (4 atoms, 432 k-points, further k-points of its own for the field's response): 13 s on 16 vCPUs (AMD EPYC).", "pydefect, finite-size charge corrections, 13 runs: 2 to 3 s each on 4 vCPUs (Intel Xeon), summing to 27 s.", "Its runs, timed or not, include those on the perfect crystal, and any on an element, but not those behind its hull of competing phases."]}}